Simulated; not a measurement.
{"defect": "a vacancy of In", "place": "2.2 Å into the In₀.₅Ga₀.₅As from interface 1, the (001) interface of In₀.₅Ga₀.₅As under In₀.₅Al₀.₅As", "stack": "In₀.₅Al₀.₅As on In₀.₅Ga₀.₅As(001)", "series": ["the In vacancy in a stack of In₀.₅Al₀.₅As on In₀.₅Ga₀.₅As(001), by its depth at interface 1, the (001) interface of In₀.₅Ga₀.₅As under In₀.₅Al₀.₅As"], "model": "The clean cell has 192 atoms and is 11.8 × 11.8 Å in the plane. It repeats 19 Å of In₀.₅Ga₀.₅As and 16 Å of In₀.₅Al₀.₅As, with no vacuum. The cell is a coherent (001) superlattice of 19 Å of In₀.₅Ga₀.₅As and 16 Å of In₀.₅Al₀.₅As, with InP's r²SCAN lattice constant in the plane (a = 5.907 Å). The In₀.₅Ga₀.₅As is stretched by 0.3%. The In₀.₅Al₀.₅As is stretched by 0.3%. An alloy is ordered, so that each site's four neighbours have their sublattice's mean composition, and its band edges differ somewhat from a random one's. It was built from the ideal lattices, and r²SCAN relaxed its atoms and its period.", "method": "Plane-wave PAW DFT in our DFT code, with waves that fade out about a cutoff of 510 eV and end at 561, the one k-point (¼, ¼, ¼) and 0.01 eV of Gaussian smearing. The meta-GGA r²SCAN and the screened hybrid HSE06 each relaxed all the atoms, at a fixed lattice. The learned potential PET-MAD, which knows no charge, relaxed 68 starts near this site and proposed 31 forms. Rough neutral single points, and then the relaxed states' orbitals, suggested which charges could be stable with the Fermi level between about -0.2 and 1.2 eV on HSE06's scale below. No charge past ±4 was tried, nor past ±2 in a cell that differs from the clean one only by an O atom or an added H. r²SCAN relaxed the likeliest forms, and some that were built by rule, with the charge +3, +2, +1, 0, −1, −2 or −3. In each charge that it held, it also relaxed any new form among the lowest two that another learned potential found from those forms and 32 or more distortions. That search had two rounds, whose starts and forms are counted together, repeats included. The second had more and other distortions, and handed up to twice as many forms to r²SCAN. HSE06 relaxed the lowest of them and further starts, with the charge +3, +2, +1, 0, −1, −2 or −3. Each charge's lowest state was then solved again, in every functional, with a free spin and a search for lower electronic states. A charge counts only if it stays at the defect. Its periodic images are removed by this study's own solution of Komsa and Pasquarello's model, with a Gaussian charge and a fitted dipole between layers of calculated permittivity, lined up at the far atoms. As a check, HSE06 relaxed each state again in a cell of twice the area, without that search. A layer's band edges are calculated apart, in the same functional on a k-mesh, and lined up by the potential at its inner atoms. They are the bulk material's, and lack a thin layer's confinement, though a monolayer's are those of the lone sheet. A crystal's have r²SCAN's shift from spin–orbit coupling, which nothing else has, and a glass's lie in the tails of its bands. No energy has vibrations or temperature.", "known_errors": "Against 10 measured levels of dangling bonds at Si and SiC under SiO₂, HSE06 was 0.58 eV off on average (28% of the gap). That failed our check, as it did no better between like cases than predicting no change. On Si its +1/0 levels were on average 0.31 eV too low (28%), and its 0/−1 levels 0.13 eV too high (12%). On SiC those of a C adatom over a second-layer C, which may not be the measured centre, were 2.01 eV too high (62%). Against 46 measured levels of main-group defects in bulk crystals, placed in the middle of such stacks' channels, HSE06 gave a value for 43, and was 0.13 eV off on average (7% of the gap). That missed our marks, but beat predicting no change between like cases. Against 24 measured levels of transition metals placed likewise, HSE06 was 0.18 eV off on average (13% of the gap). That passed our check. Against 7 measured valence offsets of heterojunctions, HSE06 was 0.12 eV off on average (23% of their size). That missed our marks, but beat predicting no change between like cases. HSE06's isotropic hyperfine couplings were a median of 22% from 9 measured ones. That missed our marks, but beat predicting no change between like cases. This stack's HSE06 barrier for holes from In₀.₅Ga₀.₅As into In₀.₅Al₀.₅As, as a mean over its interfaces, is 0.00 eV (1%) over the median of 2 laboratories' measurements. A 4×4 k-mesh moved r²SCAN's formation energies of seven defects by up to 0.03 eV (about 1%) in a stack on Si that is 12 Å wide, and a Si vacancy's by 0.18 eV (about 5%) in one of 11 Å. The search for forms had one round unless the method says two, and it can miss a lower one, above all in a glass. After one round, a harder search put some charge over 0.1 eV lower in r²SCAN in 18 of 70 random defects, by 0.55 eV on average (19% of those formation energies) and up to 1.3. After two, a third round did so in 8 of 50 others, by 0.47 eV on average (23% of those formation energies) and up to 1.0. A state with fewer than two unpaired electrons had our DFT code's light search for lower electronic states, and its standard one lowered none of 180 such states. In 139 defects, VASP's r²SCAN levels on the same structures differed by 0.02 eV on average (0.8% of the first layer's HSE06 gap).", "notes": ["In HSE06's charge +3, +2, +1 and 0 a neighbouring As has moved into the vacant site and left its own, which makes another defect. So a level between such a charge and another joins two different defects.", "In charge 0 the atoms ended in different forms in HSE06 and r²SCAN, so part of their difference is one of structure.", "At a level outside the gap of In₀.₅Ga₀.₅As, one of the two charges would in time give its carrier to those bands. It stays at the defect here, since this thin cell's gap is wider or its own atoms hold it."], "conventions": "Edges, levels and orbitals count from each functional's own valence edge of In₀.₅Ga₀.₅As, where that layer comes nearest to the defect. A formation energy has the Fermi level there, and exchanges atoms with tetragonal In. A solid element has its r²SCAN structure, a dense k-mesh, and no spin unless it's Cr, Mn, Fe, Co or Ni. A hybrid's energy for a metal is a doubtful zero, as the program often warned there of an unstable state, and its search lowered Co and Ni by 0.1 to 0.3 eV an atom. Atoms keep their numbers in the clean stack. The near atoms' places count from the defect's centre, with z across the layers. Each is at its periodic image nearest that, so a bond may cross the cell's edge. An IAO charge is an atom's charge in our DFT code's intrinsic atomic orbitals. A distortion includes any shift of whole layers against each other, which so small a cell can exaggerate.", "the_site_in_the_clean_stack_in_HSE06": {"atoms": [{"atom": "In92", "bonds_angstrom": ["As 2.620", "As 2.620", "As 2.621", "As 2.621"], "bond_angles_degrees": [105.2, 105.2, 111.3, 111.4, 111.4, 112.5], "iao_charge": 0.24}], "distances_between_its_neighbours_angstrom": [4.16, 4.16, 4.33, 4.33, 4.33, 4.36]}, "band_edges_eV": {"HSE06": {"In₀.₅Ga₀.₅As": {"valence": 0.0, "conduction": 0.51}, "In₀.₅Al₀.₅As": {"valence": -0.22, "conduction": 1.11}}, "HISS": {"In₀.₅Ga₀.₅As": {"valence": 0.0, "conduction": 0.83}, "In₀.₅Al₀.₅As": {"valence": -0.24, "conduction": 1.47}}, "TASK": {"In₀.₅Ga₀.₅As": {"valence": 0.0, "conduction": 0.82}, "In₀.₅Al₀.₅As": {"valence": -0.26, "conduction": 1.62}}, "r²SCAN": {"In₀.₅Ga₀.₅As": {"valence": 0.0, "conduction": 0.19}, "In₀.₅Al₀.₅As": {"valence": -0.22, "conduction": 0.85}}, "G₀W₀ from HSE06, in the bulk crystal, on HSE06's scale, with no like correction to the defect's levels": {"known_error": "G₀W₀'s edges aren't shown to be better than the hybrids'. It has no vertex terms or vibrations, its gap of Si is 1.41 eV, or 26% over the 1.12 measured at room temperature, and a start from r²SCAN made seven crystals' gaps 6 to 15% narrower.", "In₀.₅Ga₀.₅As": {"valence": -0.54, "conduction": 0.13}, "In₀.₅Al₀.₅As": {"valence": -0.81, "conduction": 0.78}}}, "lowest held charges as the Fermi level rises through the gap of In₀.₅Ga₀.₅As": {"HSE06": ["+3", "+1", "−2"], "HISS": ["+3", "+1", "−1", "−2"], "TASK": ["+1", "−1", "−2", "−3"], "r²SCAN": ["+1", "−1"]}, "charge_transition_levels": [{"charges": "+3/+2", "eV": {"HSE06": 0.34, "HISS": 0.51, "TASK": 0.14, "r²SCAN": 0.08}, "against In₀.₅Ga₀.₅As": {"in the gap": ["HSE06", "HISS", "TASK", "r²SCAN"]}, "in_HSE06": {"both_charges_can_be_the_lowest": false, "mass_weighted_distortion_angstrom_root_u": 8.6, "from the edges of In₀.₅Ga₀.₅As, eV": {"over_valence": 0.34, "under_conduction": 0.18}, "from the edges of In₀.₅Al₀.₅As, eV": {"over_valence": 0.56, "under_conduction": 0.77}, "at the fixed atoms of charge +3": {"vertical_level_eV": 0.79, "relaxation_energy_eV": 0.45}, "eV in a cell of twice the area": 0.27}}, {"charges": "+3/+1", "eV": {"HSE06": 0.11, "HISS": 0.31, "TASK": -0.06, "r²SCAN": -0.11}, "against In₀.₅Ga₀.₅As": {"in the gap": ["HSE06", "HISS"], "under the valence edge": ["TASK", "r²SCAN"]}, "in_HSE06": {"both_charges_can_be_the_lowest": true, "mass_weighted_distortion_angstrom_root_u": 17.6, "note": "The two charges differ in their bonds, so the distortion and any relaxation energy include that rebonding, which may have a barrier.", "from the edges of In₀.₅Ga₀.₅As, eV": {"over_valence": 0.11, "under_conduction": 0.41}, "from the edges of In₀.₅Al₀.₅As, eV": {"over_valence": 0.33, "under_conduction": 1.0}, "eV in a cell of twice the area": 0.06}}, {"charges": "+2/+1", "eV": {"HSE06": -0.12, "HISS": 0.11, "TASK": -0.25, "r²SCAN": -0.3}, "against In₀.₅Ga₀.₅As": {"under the valence edge": ["HSE06", "TASK", "r²SCAN"], "in the gap": ["HISS"]}, "in_HSE06": {"both_charges_can_be_the_lowest": false, "mass_weighted_distortion_angstrom_root_u": 11.7, "note": "The two charges differ in their bonds, so the distortion and any relaxation energy include that rebonding, which may have a barrier.", "from the edges of In₀.₅Ga₀.₅As, eV": {"over_valence": -0.12, "under_conduction": 0.63}, "from the edges of In₀.₅Al₀.₅As, eV": {"under_conduction": 1.23}, "at the fixed atoms of charge +2": {"vertical_level_eV": 0.59, "relaxation_energy_eV": 0.71}, "eV in a cell of twice the area": -0.15}}, {"charges": "+1/0", "eV": {"HSE06": 0.76, "HISS": 0.98, "TASK": 0.68, "r²SCAN": 0.45}, "against In₀.₅Ga₀.₅As": {"over the conduction edge": ["HSE06", "HISS", "r²SCAN"], "in the gap": ["TASK"]}, "in_HSE06": {"both_charges_can_be_the_lowest": false, "mass_weighted_distortion_angstrom_root_u": 6.9, "from the edges of In₀.₅Ga₀.₅As, eV": {"over_valence": 0.76, "under_conduction": -0.25}, "from the edges of In₀.₅Al₀.₅As, eV": {"over_valence": 0.98, "under_conduction": 0.35}, "at the fixed atoms of charge 0": {"vertical_level_eV": 0.27, "relaxation_energy_eV": 0.49}, "eV in a cell of twice the area": 0.77}}, {"charges": "+1/−1", "eV": {"HSE06": 0.45, "HISS": 0.55, "TASK": 0.22, "r²SCAN": 0.14}, "against In₀.₅Ga₀.₅As": {"in the gap": ["HSE06", "HISS", "TASK", "r²SCAN"]}}, {"charges": "+1/−2", "eV": {"HSE06": 0.43, "HISS": 0.56, "TASK": 0.26, "r²SCAN": 0.16}, "against In₀.₅Ga₀.₅As": {"in the gap": ["HSE06", "HISS", "TASK", "r²SCAN"]}, "in_HSE06": {"both_charges_can_be_the_lowest": true, "mass_weighted_distortion_angstrom_root_u": 26.3, "note": "The two charges differ in their bonds, so the distortion and any relaxation energy include that rebonding, which may have a barrier.", "from the edges of In₀.₅Ga₀.₅As, eV": {"over_valence": 0.43, "under_conduction": 0.09}, "from the edges of In₀.₅Al₀.₅As, eV": {"over_valence": 0.65, "under_conduction": 0.68}, "eV in a cell of twice the area": 0.46}}, {"charges": "0/−1", "eV": {"HSE06": 0.14, "HISS": 0.12, "TASK": -0.24, "r²SCAN": -0.17}, "against In₀.₅Ga₀.₅As": {"in the gap": ["HSE06", "HISS"], "under the valence edge": ["TASK", "r²SCAN"]}, "in_HSE06": {"both_charges_can_be_the_lowest": false, "mass_weighted_distortion_angstrom_root_u": 25.2, "note": "The two charges differ in their bonds, so the distortion and any relaxation energy include that rebonding, which may have a barrier.", "from the edges of In₀.₅Ga₀.₅As, eV": {"over_valence": 0.14, "under_conduction": 0.37}, "from the edges of In₀.₅Al₀.₅As, eV": {"over_valence": 0.37, "under_conduction": 0.97}, "at the fixed atoms of charge 0": {"vertical_level_eV": 0.96, "relaxation_energy_eV": 0.82}, "eV in a cell of twice the area": 0.27}}, {"charges": "−1/−2", "eV": {"HSE06": 0.37, "HISS": 0.57, "TASK": 0.34, "r²SCAN": 0.21}, "against In₀.₅Ga₀.₅As": {"in the gap": ["HSE06", "HISS", "TASK"], "over the conduction edge": ["r²SCAN"]}, "in_HSE06": {"both_charges_can_be_the_lowest": false, "mass_weighted_distortion_angstrom_root_u": 4.0, "from the edges of In₀.₅Ga₀.₅As, eV": {"over_valence": 0.37, "under_conduction": 0.14}, "from the edges of In₀.₅Al₀.₅As, eV": {"over_valence": 0.59, "under_conduction": 0.74}, "at the fixed atoms of charge −1": {"vertical_level_eV": 0.56, "relaxation_energy_eV": 0.19}, "at the fixed atoms of charge −2": {"vertical_level_eV": 0.2, "relaxation_energy_eV": 0.18}, "eV in a cell of twice the area": 0.35}}, {"charges": "−2/−3", "eV": {"HSE06": 0.61, "HISS": 0.84, "TASK": 0.61, "r²SCAN": 0.43}, "against In₀.₅Ga₀.₅As": {"over the conduction edge": ["HSE06", "HISS", "r²SCAN"], "in the gap": ["TASK"]}, "in_HSE06": {"both_charges_can_be_the_lowest": true, "mass_weighted_distortion_angstrom_root_u": 4.3, "from the edges of In₀.₅Ga₀.₅As, eV": {"over_valence": 0.61}, "from the edges of In₀.₅Al₀.₅As, eV": {"over_valence": 0.83, "under_conduction": 0.5}, "at the fixed atoms of charge −2": {"vertical_level_eV": 0.9, "relaxation_energy_eV": 0.29}, "at the fixed atoms of charge −3": {"vertical_level_eV": 0.42, "relaxation_energy_eV": 0.19}, "eV in a cell of twice the area": 0.55}}], "U = E(q+1) + E(q−1) − 2E(q), in eV, by q": {"+2": {"HSE06": -0.46, "HISS": -0.4, "TASK": -0.4, "r²SCAN": -0.38}, "+1": {"HSE06": 0.88, "HISS": 0.87, "TASK": 0.94, "r²SCAN": 0.75}, "0": {"HSE06": -0.62, "HISS": -0.86, "TASK": -0.93, "r²SCAN": -0.62}, "−1": {"HSE06": 0.23, "HISS": 0.44, "TASK": 0.58, "r²SCAN": 0.38}, "−2": {"HSE06": 0.24, "HISS": 0.27, "TASK": 0.27, "r²SCAN": 0.22}}, "charge_states": [{"charge": "+3", "formation_energy_eV": {"HSE06": 2.83, "HISS": 2.89, "r²SCAN": 3.53}, "in_HSE06": {"net_spin_moment_mu_B": 0, "atoms": [{"atom": "As102", "bonds_angstrom": {"As84": 2.485, "Al110": 2.531, "Ga94": 2.54, "In108": 2.673}, "bond_angles_degrees": [106.4, 107.2, 107.4, 107.6, 111.0, 116.7], "iao_charge": -0.1, "iao_charge_in_the_clean_stack": -0.23}, {"atom": "As100", "bonds_angstrom": {"As84": 2.515, "Al112": 2.552, "Ga95": 2.554, "In107": 2.675}, "bond_angles_degrees": [106.0, 107.0, 109.2, 110.1, 110.8, 113.4], "iao_charge": -0.1, "iao_charge_in_the_clean_stack": -0.23}, {"atom": "As86", "bonds_angstrom": {"As84": 2.48, "Ga93": 2.528, "Ga78": 2.536, "In75": 2.661}, "bond_angles_degrees": [105.5, 106.7, 107.3, 108.2, 111.6, 116.9], "iao_charge": -0.04, "iao_charge_in_the_clean_stack": -0.17}, {"atom": "As84", "bonds_angstrom": {"As86": 2.48, "As102": 2.485, "As100": 2.515}, "bond_angles_degrees": [103.2, 105.1, 105.3], "iao_charge": 0.09, "iao_charge_in_the_clean_stack": -0.17}, {"atom": "In76", "bonds_angstrom": {"As70": 2.559, "As85": 2.566, "As67": 2.568}, "bond_angles_degrees": [114.3, 118.7, 119.3], "iao_charge": 0.37, "iao_charge_in_the_clean_stack": 0.24}, {"atom": "Ga80", "bonds_angstrom": {"As68": 2.403, "As72": 2.411, "As88": 2.418}, "bond_angles_degrees": [116.8, 118.5, 121.0], "iao_charge": 0.25, "iao_charge_in_the_clean_stack": 0.11}, {"atom": "Ga96", "bonds_angstrom": {"As99": 2.403, "As104": 2.41, "As87": 2.418}, "bond_angles_degrees": [116.6, 118.6, 121.3], "iao_charge": 0.24, "iao_charge_in_the_clean_stack": 0.11}], "distances_across_the_defect_angstrom": {"As86–As84": 2.48, "As102–As84": 2.48, "As100–As84": 2.51, "As102–As86": 3.89, "As100–As86": 3.96, "As102–As100": 3.98}, "new_bonds_angstrom": {"As84–As86": 2.48, "As84–As100": 2.51, "As84–As102": 2.48}, "broken_bonds_angstrom": {"In76–As84": 4.35, "Ga80–As84": 4.59, "As84–Ga96": 4.59}, "largest_move_of_a_host_atom_angstrom": {"within 5 Å": 2.48, "beyond": 0.11}, "localised_orbitals": [{"eV": 0.74, "spin": "both", "filling": 0.0, "share_on_the_near_atoms": 0.6, "largest_shares": {"In76": 0.16, "Ga96": 0.09, "Ga80": 0.08, "As84": 0.08}}, {"eV": 1.57, "spin": "both", "filling": 0.0, "share_on_the_near_atoms": 0.47, "largest_shares": {"As84": 0.1, "In76": 0.06, "As100": 0.05, "As102": 0.03}}, {"eV": 1.62, "spin": "both", "filling": 0.0, "share_on_the_near_atoms": 0.41, "largest_shares": {"As84": 0.11, "As102": 0.04, "As100": 0.03, "Al110": 0.03}}], "included_correction_for_periodic_images_eV": 0.22, "near_atoms_angstrom": {"As84": [0.0, -0.12, -0.11], "As100": [1.39, 1.37, 1.37], "As86": [-1.52, 1.42, -1.32], "As102": [-1.52, -1.34, 1.42], "Al112": [2.85, -0.05, 2.91], "Ga95": [2.87, 2.91, -0.02], "Ga78": [-2.92, 0.0, -2.9], "In75": [0.01, 2.93, -2.89], "Ga94": [-2.94, -2.91, 0.01], "In108": [-0.01, -2.9, 2.98], "In107": [-0.08, 2.93, 2.97], "Ga93": [-2.96, 2.95, 0.08], "Al110": [-2.97, 0.06, 2.94], "In76": [-0.26, -3.2, -3.18], "Ga80": [3.26, 0.34, -3.31], "Ga96": [3.26, -3.33, 0.34], "As104": [4.3, -1.48, 1.47], "As88": [4.32, 1.46, -1.45], "As70": [-1.59, -1.42, -4.44], "As85": [-1.62, -4.47, -1.41], "As99": [1.54, -4.49, 1.55], "As68": [1.57, 1.56, -4.49], "As72": [4.34, -1.51, -4.42], "As87": [4.36, -4.47, -1.49], "As67": [1.66, -4.4, -4.39]}}, "change of HSE06's formation energy in a cell of twice the area, eV": 0.04, "higher_forms_without_the_electronic_search": {"r²SCAN": [{"eV_higher": 0.24, "net_spin_moment_mu_B": 0, "new_bonds_angstrom": {"As84–As100": 2.53, "As86–As100": 2.5, "As100–As102": 2.49}, "broken_bonds_angstrom": {"Ga95–As100": 4.58, "As100–In107": 4.32, "As100–Al112": 4.56}}]}}, {"charge": "+2", "formation_energy_eV": {"HSE06": 3.17, "HISS": 3.4, "r²SCAN": 3.61}, "in_HSE06": {"net_spin_moment_mu_B": 1, "atoms": [{"atom": "As102", "bonds_angstrom": {"As84": 2.492, "Al110": 2.525, "Ga94": 2.55, "In108": 2.666}, "bond_angles_degrees": [106.0, 106.7, 107.3, 107.4, 112.3, 116.5], "iao_charge": -0.11, "iao_charge_in_the_clean_stack": -0.23}, {"atom": "As100", "bonds_angstrom": {"Al112": 2.54, "As84": 2.541, "Ga95": 2.552, "In107": 2.663}, "bond_angles_degrees": [106.3, 107.0, 109.6, 109.7, 110.7, 113.3], "iao_charge": -0.12, "iao_charge_in_the_clean_stack": -0.23}, {"atom": "As86", "bonds_angstrom": {"As84": 2.485, "Ga93": 2.529, "Ga78": 2.541, "In75": 2.662}, "bond_angles_degrees": [105.7, 106.2, 106.8, 107.6, 112.6, 117.1], "iao_charge": -0.05, "iao_charge_in_the_clean_stack": -0.17}, {"atom": "As84", "bonds_angstrom": {"As86": 2.485, "As102": 2.492, "As100": 2.541}, "bond_angles_degrees": [102.9, 104.8, 105.6], "iao_charge": 0.12, "iao_charge_in_the_clean_stack": -0.17}, {"atom": "In76", "bonds_angstrom": {"As70": 2.655, "As85": 2.659, "As67": 2.67}, "bond_angles_degrees": [99.8, 105.2, 105.6], "iao_charge": 0.11, "iao_charge_in_the_clean_stack": 0.24}, {"atom": "Ga80", "bonds_angstrom": {"As68": 2.405, "As72": 2.413, "As88": 2.429}, "bond_angles_degrees": [116.1, 118.5, 120.7], "iao_charge": 0.23, "iao_charge_in_the_clean_stack": 0.11}, {"atom": "Ga96", "bonds_angstrom": {"As99": 2.409, "As87": 2.419, "As104": 2.425}, "bond_angles_degrees": [115.6, 118.4, 120.2], "iao_charge": 0.22, "iao_charge_in_the_clean_stack": 0.11}], "distances_across_the_defect_angstrom": {"As86–As84": 2.49, "As102–As84": 2.49, "As100–As84": 2.54, "As102–As86": 3.89, "As100–As86": 3.98, "As102–As100": 4.01}, "new_bonds_angstrom": {"As84–As86": 2.49, "As84–As100": 2.54, "As84–As102": 2.49}, "broken_bonds_angstrom": {"In76–As84": 3.71, "Ga80–As84": 4.54, "As84–Ga96": 4.52}, "largest_move_of_a_host_atom_angstrom": {"within 5 Å": 2.46, "beyond": 0.11}, "hirshfeld_spins": {"In76": 0.38, "As67": 0.08}, "hyperfine_couplings_MHz": [{"atom": "In76", "isotope": "In-115", "isotropic": 2899.0, "principal_values": [2793.0, 2798.9, 3105.0]}, {"atom": "As84", "isotope": "As-75", "isotropic": 664.1, "principal_values": [645.1, 671.4, 675.7]}, {"atom": "As67", "isotope": "As-75", "isotropic": 81.8, "principal_values": [52.8, 55.0, 137.6]}, {"atom": "As100", "isotope": "As-75", "isotropic": 95.6, "principal_values": [77.0, 78.5, 131.3]}], "localised_orbitals": [{"eV": -0.18, "spin": "up", "filling": 1.0, "share_on_the_near_atoms": 0.48, "largest_shares": {"In76": 0.28, "As67": 0.08, "As70": 0.05, "As84": 0.05}}, {"eV": 0.59, "spin": "down", "filling": 0.0, "share_on_the_near_atoms": 0.57, "largest_shares": {"In76": 0.26, "As84": 0.06, "As67": 0.06, "Ga96": 0.06}}, {"eV": 1.27, "spin": "up", "filling": 0.0, "share_on_the_near_atoms": 0.41, "largest_shares": {"As84": 0.1, "As100": 0.05, "Ga78": 0.05, "As86": 0.04}}, {"eV": 1.63, "spin": "up", "filling": 0.0, "share_on_the_near_atoms": 0.44, "largest_shares": {"As84": 0.12, "As100": 0.06, "As102": 0.04, "Ga93": 0.03}}], "included_correction_for_periodic_images_eV": 0.12, "near_atoms_angstrom": {"As84": [0.0, -0.14, -0.14], "As100": [1.39, 1.37, 1.36], "As86": [-1.53, 1.4, -1.35], "As102": [-1.54, -1.36, 1.39], "In76": [0.16, -2.78, -2.74], "Al112": [2.85, -0.04, 2.89], "Ga95": [2.87, 2.92, -0.04], "In75": [0.02, 2.93, -2.89], "Ga78": [-2.9, -0.03, -2.94], "In108": [-0.01, -2.9, 2.95], "Ga94": [-2.92, -2.96, -0.03], "In107": [-0.07, 2.93, 2.95], "Al110": [-2.97, 0.05, 2.92], "Ga93": [-2.96, 2.94, 0.06], "Ga96": [3.19, -3.31, 0.27], "Ga80": [3.23, 0.3, -3.3], "As104": [4.28, -1.48, 1.44], "As88": [4.32, 1.47, -1.47], "As70": [-1.52, -1.5, -4.35], "As85": [-1.55, -4.39, -1.49], "As99": [1.52, -4.5, 1.52], "As68": [1.55, 1.54, -4.5], "As67": [1.6, -4.36, -4.34], "As72": [4.34, -1.52, -4.43], "As87": [4.35, -4.48, -1.51]}}, "change of HSE06's formation energy in a cell of twice the area, eV": -0.03, "higher_forms_without_the_electronic_search": {"HSE06": [{"eV_higher": 0.15, "net_spin_moment_mu_B": 1, "new_bonds_angstrom": {"As84–As102": 2.5, "As86–As102": 2.54, "As100–As102": 2.48}, "broken_bonds_angstrom": {"Ga94–As102": 4.51, "As102–In108": 3.77, "As102–Al110": 4.46}}], "r²SCAN": [{"eV_higher": 0.14, "net_spin_moment_mu_B": 1, "new_bonds_angstrom": {"As84–As102": 2.51, "As86–As102": 2.56, "As100–As102": 2.49}, "broken_bonds_angstrom": {"Ga94–As102": 4.5, "As102–In108": 3.73, "As102–Al110": 4.43}}]}}, {"charge": "+1", "formation_energy_eV": {"HSE06": 3.04, "HISS": 3.51, "r²SCAN": 3.31}, "in_HSE06": {"net_spin_moment_mu_B": 0, "atoms": [{"atom": "As102", "bonds_angstrom": {"As84": 2.494, "Al110": 2.516, "Ga94": 2.559, "In108": 2.669}, "bond_angles_degrees": [104.5, 106.5, 107.7, 109.5, 112.2, 115.8], "iao_charge": -0.12, "iao_charge_in_the_clean_stack": -0.23}, {"atom": "As100", "bonds_angstrom": {"As84": 2.511, "Al112": 2.539, "Ga95": 2.565, "In107": 2.653}, "bond_angles_degrees": [107.6, 108.2, 108.6, 109.4, 110.6, 112.3], "iao_charge": -0.12, "iao_charge_in_the_clean_stack": -0.23}, {"atom": "As86", "bonds_angstrom": {"As84": 2.467, "Ga93": 2.518, "Ga78": 2.535, "In75": 2.666}, "bond_angles_degrees": [104.5, 105.3, 106.2, 109.2, 114.0, 116.9], "iao_charge": -0.05, "iao_charge_in_the_clean_stack": -0.17}, {"atom": "As84", "bonds_angstrom": {"As86": 2.467, "As102": 2.494, "As100": 2.511}, "bond_angles_degrees": [103.6, 105.4, 107.1], "iao_charge": 0.11, "iao_charge_in_the_clean_stack": -0.17}, {"atom": "In76", "bonds_angstrom": {"As85": 2.689, "As67": 2.69, "As70": 2.838, "Ga96": 2.919}, "bond_angles_degrees": [88.4, 94.4, 100.6, 104.3, 105.6, 156.1], "iao_charge": 0.16, "iao_charge_in_the_clean_stack": 0.24}, {"atom": "Ga80", "bonds_angstrom": {"As68": 2.404, "As72": 2.417, "As88": 2.418}, "bond_angles_degrees": [115.9, 118.6, 121.6], "iao_charge": 0.24, "iao_charge_in_the_clean_stack": 0.11}, {"atom": "Ga96", "bonds_angstrom": {"As99": 2.5, "As87": 2.506, "As104": 2.616, "In76": 2.919}, "bond_angles_degrees": [97.1, 101.0, 102.8, 103.4, 107.8, 141.9], "iao_charge": 0.02, "iao_charge_in_the_clean_stack": 0.11}], "distances_across_the_defect_angstrom": {"As86–As84": 2.47, "As102–As84": 2.49, "As100–As84": 2.51, "As102–As86": 3.9, "As100–As86": 3.96, "As102–As100": 4.03}, "new_bonds_angstrom": {"In76–Ga96": 2.92, "As84–As86": 2.47, "As84–As100": 2.51, "As84–As102": 2.49}, "broken_bonds_angstrom": {"In76–As84": 3.68, "Ga80–As84": 4.63, "As84–Ga96": 3.99}, "largest_move_of_a_host_atom_angstrom": {"within 5 Å": 2.55, "beyond": 0.24}, "included_correction_for_periodic_images_eV": 0.03, "near_atoms_angstrom": {"As84": [-0.04, -0.07, -0.1], "As100": [1.36, 1.42, 1.36], "As102": [-1.57, -1.34, 1.4], "As86": [-1.55, 1.45, -1.33], "In76": [0.53, -2.88, -2.39], "Al112": [2.83, -0.07, 2.8], "Ga96": [2.6, -3.05, -0.34], "Ga78": [-2.83, -0.07, -2.9], "Ga95": [2.84, 2.95, -0.07], "In75": [0.04, 2.94, -2.86], "In108": [-0.02, -2.93, 2.89], "Ga94": [-2.93, -2.94, -0.05], "In107": [-0.11, 2.95, 2.95], "Al110": [-3.03, 0.05, 2.91], "Ga93": [-3.02, 2.96, 0.06], "As104": [4.06, -1.57, 1.24], "As70": [-1.3, -1.58, -4.13], "Ga80": [3.28, 0.33, -3.3], "As88": [4.33, 1.5, -1.47], "As85": [-1.52, -4.37, -1.48], "As99": [1.53, -4.45, 1.44], "As68": [1.58, 1.55, -4.49], "As67": [1.63, -4.38, -4.34], "As87": [4.3, -4.47, -1.51], "As72": [4.36, -1.52, -4.42]}}, "change of HSE06's formation energy in a cell of twice the area, eV": -0.06, "higher_forms_without_the_electronic_search": {"HSE06": [{"eV_higher": 0.16, "net_spin_moment_mu_B": 0, "new_bonds_angstrom": {"As84–As102": 2.49, "As86–As102": 2.52, "As100–As102": 2.48}, "broken_bonds_angstrom": {"Ga94–As102": 4.57, "As102–In108": 3.6, "As102–Al110": 4.03}}], "r²SCAN": [{"eV_higher": 0.13, "net_spin_moment_mu_B": 0, "new_bonds_angstrom": {"In76–Ga80": 2.95, "As84–As86": 2.49, "As84–As100": 2.53, "As84–As102": 2.49}, "broken_bonds_angstrom": {"In76–As84": 3.59, "Ga80–As84": 3.99, "As84–Ga96": 4.58}}, {"eV_higher": 0.71, "net_spin_moment_mu_B": 0}]}}, {"charge": "0", "formation_energy_eV": {"HSE06": 3.81, "HISS": 4.5, "r²SCAN": 3.77}, "in_HSE06": {"net_spin_moment_mu_B": 1, "atoms": [{"atom": "As102", "bonds_angstrom": {"As84": 2.497, "Al110": 2.508, "Ga94": 2.568, "In108": 2.664}, "bond_angles_degrees": [104.5, 106.0, 106.9, 109.7, 113.1, 115.8], "iao_charge": -0.12, "iao_charge_in_the_clean_stack": -0.23}, {"atom": "As100", "bonds_angstrom": {"As84": 2.513, "Al112": 2.535, "Ga95": 2.577, "In107": 2.646}, "bond_angles_degrees": [107.8, 108.9, 109.0, 109.0, 110.3, 111.8], "iao_charge": -0.12, "iao_charge_in_the_clean_stack": -0.23}, {"atom": "As86", "bonds_angstrom": {"As84": 2.469, "Ga93": 2.517, "Ga78": 2.54, "In75": 2.676}, "bond_angles_degrees": [104.4, 105.4, 105.9, 109.7, 113.6, 117.0], "iao_charge": -0.06, "iao_charge_in_the_clean_stack": -0.17}, {"atom": "As84", "bonds_angstrom": {"As86": 2.469, "As102": 2.497, "As100": 2.513}, "bond_angles_degrees": [103.7, 105.5, 107.4], "iao_charge": 0.12, "iao_charge_in_the_clean_stack": -0.17}, {"atom": "Ga80", "bonds_angstrom": {"As68": 2.477, "As72": 2.499, "As88": 2.525}, "bond_angles_degrees": [103.7, 109.5, 110.1], "iao_charge": 0.02, "iao_charge_in_the_clean_stack": 0.11}, {"atom": "In76", "bonds_angstrom": {"As67": 2.711, "As85": 2.801, "As70": 2.867, "Ga96": 2.907}, "bond_angles_degrees": [83.4, 93.2, 97.6, 101.3, 102.6, 163.4], "iao_charge": 0.14, "iao_charge_in_the_clean_stack": 0.24}, {"atom": "Ga96", "bonds_angstrom": {"As99": 2.498, "As87": 2.5, "As104": 2.596, "In76": 2.907}, "bond_angles_degrees": [99.2, 99.9, 104.2, 106.0, 108.9, 136.8], "iao_charge": 0.03, "iao_charge_in_the_clean_stack": 0.11}], "distances_across_the_defect_angstrom": {"As86–As84": 2.47, "As102–As84": 2.5, "As100–As84": 2.51, "As102–As86": 3.9, "As100–As86": 3.97, "As102–As100": 4.04}, "new_bonds_angstrom": {"In76–Ga96": 2.91, "As84–As86": 2.47, "As84–As100": 2.51, "As84–As102": 2.5}, "broken_bonds_angstrom": {"In76–As84": 3.56, "Ga80–As84": 4.1, "As84–Ga96": 4.03}, "largest_move_of_a_host_atom_angstrom": {"within 5 Å": 2.55, "beyond": 0.25}, "hirshfeld_spins": {"Ga80": 0.32, "As68": 0.07, "As72": 0.07, "In76": 0.07}, "hyperfine_couplings_MHz": [{"atom": "Ga80", "isotope": "Ga-69", "isotropic": 1641.5, "principal_values": [1573.8, 1578.7, 1771.9]}, {"atom": "Ga96", "isotope": "Ga-69", "isotropic": 345.4, "principal_values": [333.0, 336.9, 366.3]}, {"atom": "In76", "isotope": "In-115", "isotropic": -263.9, "principal_values": [-286.4, -279.0, -226.1]}, {"atom": "As72", "isotope": "As-75", "isotropic": 120.4, "principal_values": [98.1, 101.2, 161.9]}], "localised_orbitals": [{"eV": 0.27, "spin": "up", "filling": 1.0, "share_on_the_near_atoms": 0.4, "largest_shares": {"Ga80": 0.24, "As68": 0.06, "As72": 0.06, "Ga96": 0.06}}, {"eV": 1.03, "spin": "down", "filling": 0.0, "share_on_the_near_atoms": 0.43, "largest_shares": {"Ga80": 0.23, "In76": 0.07, "Ga96": 0.06, "As68": 0.05}}], "included_correction_for_periodic_images_eV": -0.01, "near_atoms_angstrom": {"As84": [-0.04, -0.07, -0.11], "As100": [1.37, 1.42, 1.35], "As102": [-1.58, -1.34, 1.4], "As86": [-1.55, 1.45, -1.33], "In76": [0.69, -2.69, -2.4], "Al112": [2.83, -0.07, 2.79], "Ga78": [-2.84, -0.07, -2.9], "Ga96": [2.65, -3.07, -0.29], "In108": [-0.02, -2.93, 2.87], "Ga95": [2.88, 2.91, -0.11], "In75": [0.05, 2.92, -2.9], "Ga94": [-2.91, -2.95, -0.09], "Ga80": [2.85, -0.08, -3.02], "In107": [-0.11, 2.95, 2.92], "Al110": [-3.03, 0.05, 2.9], "Ga93": [-3.01, 2.96, 0.04], "As104": [4.09, -1.56, 1.25], "As70": [-1.3, -1.56, -4.14], "As88": [4.24, 1.42, -1.53], "As85": [-1.44, -4.3, -1.55], "As99": [1.53, -4.47, 1.45], "As68": [1.61, 1.52, -4.45], "As67": [1.64, -4.35, -4.32], "As72": [4.35, -1.5, -4.41], "As87": [4.32, -4.47, -1.51]}}, "change of HSE06's formation energy in a cell of twice the area, eV": -0.05, "higher_forms_without_the_electronic_search": {"HSE06": [{"eV_higher": 0.2, "net_spin_moment_mu_B": 1}], "r²SCAN": [{"eV_higher": 0.03, "net_spin_moment_mu_B": 1, "new_bonds_angstrom": {"In76–Ga96": 2.92, "As84–As86": 2.48, "As84–As100": 2.53, "As84–As102": 2.5}, "broken_bonds_angstrom": {"In76–As84": 3.5, "Ga80–As84": 4.08, "As84–Ga96": 4.05}}, {"eV_higher": 0.08, "net_spin_moment_mu_B": 1, "new_bonds_angstrom": {"As84–As102": 2.51, "As86–As102": 2.54, "Ga94–In108": 3.02, "As100–As102": 2.49}, "broken_bonds_angstrom": {"Ga94–As102": 3.99, "As102–In108": 3.41, "As102–Al110": 4.12}}, {"eV_higher": 0.35, "net_spin_moment_mu_B": 1, "new_bonds_angstrom": {"In76–Ga96": 2.96, "As84–As86": 2.48, "As84–As100": 2.63, "As84–As102": 2.51}, "broken_bonds_angstrom": {"In76–As84": 3.29, "Ga80–As84": 4.54, "As84–Ga96": 3.92}}]}}, {"charge": "−1", "formation_energy_eV": {"HSE06": 3.95, "HISS": 4.62, "r²SCAN": 3.6}, "in_HSE06": {"net_spin_moment_mu_B": 2, "atoms": [{"atom": "As102", "bonds_angstrom": {"Ga94": 2.46, "Al110": 2.479, "In108": 2.637}, "bond_angles_degrees": [100.2, 100.2, 105.2], "iao_charge": -0.27, "iao_charge_in_the_clean_stack": -0.23}, {"atom": "As100", "bonds_angstrom": {"Ga95": 2.461, "Al112": 2.48, "In107": 2.638}, "bond_angles_degrees": [100.2, 100.3, 105.3], "iao_charge": -0.27, "iao_charge_in_the_clean_stack": -0.23}, {"atom": "As86", "bonds_angstrom": {"Ga78": 2.486, "Ga93": 2.496, "In75": 2.638}, "bond_angles_degrees": [106.1, 108.2, 112.7], "iao_charge": -0.06, "iao_charge_in_the_clean_stack": -0.17}, {"atom": "As84", "bonds_angstrom": {"Ga80": 2.485, "Ga96": 2.496, "In76": 2.638}, "bond_angles_degrees": [105.9, 108.2, 112.7], "iao_charge": -0.06, "iao_charge_in_the_clean_stack": -0.17}], "distances_across_the_defect_angstrom": {"As100–As84": 3.6, "As102–As86": 3.61, "As102–As100": 3.78, "As100–As86": 3.93, "As102–As84": 3.93, "As86–As84": 4.18}, "largest_move_of_a_host_atom_angstrom": {"within 5 Å": 0.43, "beyond": 0.11}, "hirshfeld_spins": {"As86": 0.5, "As84": 0.5, "As100": 0.12, "As102": 0.12}, "hyperfine_couplings_MHz": [{"atom": "As84", "isotope": "As-75", "isotropic": 175.8, "principal_values": [89.7, 92.5, 345.1]}, {"atom": "As86", "isotope": "As-75", "isotropic": 174.7, "principal_values": [88.2, 91.0, 344.9]}, {"atom": "As100", "isotope": "As-75", "isotropic": 142.6, "principal_values": [125.3, 127.1, 175.5]}, {"atom": "As102", "isotope": "As-75", "isotropic": 138.8, "principal_values": [122.0, 123.8, 170.4]}], "localised_orbitals": [{"eV": -0.43, "spin": "up", "filling": 1.0, "share_on_the_near_atoms": 0.34, "largest_shares": {"As100": 0.09, "As84": 0.05, "As102": 0.05, "As97": 0.04}}, {"eV": -0.18, "spin": "down", "filling": 1.0, "share_on_the_near_atoms": 0.41, "largest_shares": {"As102": 0.12, "As100": 0.12, "Ga94": 0.02, "Ga95": 0.02}}, {"eV": 0.56, "spin": "down", "filling": 0.0, "share_on_the_near_atoms": 0.66, "largest_shares": {"As84": 0.17, "As86": 0.17, "As100": 0.08, "As102": 0.07}}, {"eV": 0.75, "spin": "down", "filling": 0.0, "share_on_the_near_atoms": 0.68, "largest_shares": {"As86": 0.24, "As84": 0.24, "As81": 0.04, "As87": 0.04}}], "included_correction_for_periodic_images_eV": 0.03, "near_atoms_angstrom": {"As102": [-1.44, -1.22, 1.16], "As100": [1.45, 1.22, 1.16], "As86": [-1.58, 1.37, -1.35], "As84": [1.59, -1.36, -1.35], "In108": [-0.07, -2.79, 2.78], "In107": [0.08, 2.79, 2.78], "In76": [0.0, -2.88, -2.81], "Al110": [-2.88, -0.05, 2.8], "In75": [0.01, 2.88, -2.81], "Al112": [2.89, 0.05, 2.8], "Ga94": [-2.9, -2.87, 0.07], "Ga95": [2.91, 2.88, 0.07], "Ga78": [-2.95, -0.02, -2.88], "Ga80": [2.97, 0.02, -2.88], "Ga93": [-2.95, 2.93, 0.03], "Ga96": [2.96, -2.93, 0.03], "As104": [4.34, -1.48, 1.48]}}, "change of HSE06's formation energy in a cell of twice the area, eV": 0.07, "higher_forms_without_the_electronic_search": {"HSE06": [{"eV_higher": 0.3, "net_spin_moment_mu_B": 0}], "r²SCAN": [{"eV_higher": 0.17, "net_spin_moment_mu_B": 0}, {"eV_higher": 0.66, "net_spin_moment_mu_B": 0, "new_bonds_angstrom": {"As84–As102": 2.51, "As86–As102": 2.54, "Ga94–In108": 2.82, "As100–As102": 2.49, "In108–Al110": 2.81}, "broken_bonds_angstrom": {"Ga94–As102": 3.89, "As99–In108": 3.29, "As102–In108": 3.26, "As102–Al110": 4.1}}]}}, {"charge": "−2", "formation_energy_eV": {"HSE06": 4.32, "HISS": 5.19, "r²SCAN": 3.81}, "in_HSE06": {"net_spin_moment_mu_B": 1, "atoms": [{"atom": "As102", "bonds_angstrom": {"Ga94": 2.46, "Al110": 2.468, "In108": 2.599}, "bond_angles_degrees": [100.7, 101.0, 103.4], "iao_charge": -0.28, "iao_charge_in_the_clean_stack": -0.23}, {"atom": "As100", "bonds_angstrom": {"Al112": 2.467, "Ga95": 2.468, "In107": 2.629}, "bond_angles_degrees": [99.4, 101.0, 105.6], "iao_charge": -0.27, "iao_charge_in_the_clean_stack": -0.23}, {"atom": "As86", "bonds_angstrom": {"Ga78": 2.449, "Ga93": 2.468, "In75": 2.598}, "bond_angles_degrees": [99.5, 102.2, 104.6], "iao_charge": -0.2, "iao_charge_in_the_clean_stack": -0.17}, {"atom": "As84", "bonds_angstrom": {"Ga80": 2.49, "Ga96": 2.499, "In76": 2.637}, "bond_angles_degrees": [107.3, 108.7, 114.2], "iao_charge": -0.04, "iao_charge_in_the_clean_stack": -0.17}], "distances_across_the_defect_angstrom": {"As102–As86": 3.51, "As100–As84": 3.62, "As102–As100": 3.73, "As100–As86": 3.76, "As102–As84": 3.94, "As86–As84": 4.01}, "largest_move_of_a_host_atom_angstrom": {"within 5 Å": 0.44, "beyond": 0.12}, "hirshfeld_spins": {"As84": 0.53}, "hyperfine_couplings_MHz": [{"atom": "As84", "isotope": "As-75", "isotropic": 327.5, "principal_values": [143.2, 145.4, 693.9]}, {"atom": "As100", "isotope": "As-75", "isotropic": 204.2, "principal_values": [186.3, 188.1, 238.1]}, {"atom": "As87", "isotope": "As-75", "isotropic": 24.0, "principal_values": [4.7, 5.6, 61.6]}, {"atom": "As72", "isotope": "As-75", "isotropic": 30.5, "principal_values": [15.9, 16.6, 58.9]}], "localised_orbitals": [{"eV": -0.03, "spin": "down", "filling": 1.0, "share_on_the_near_atoms": 0.45, "largest_shares": {"As100": 0.13, "As102": 0.13, "Ga95": 0.03, "Ga94": 0.03}}, {"eV": 0.03, "spin": "up", "filling": 1.0, "share_on_the_near_atoms": 0.34, "largest_shares": {"As84": 0.11, "As100": 0.07, "As102": 0.03, "As67": 0.03}}, {"eV": 0.2, "spin": "up", "filling": 1.0, "share_on_the_near_atoms": 0.56, "largest_shares": {"As86": 0.23, "As102": 0.13, "As69": 0.04, "In108": 0.04}}, {"eV": 0.23, "spin": "down", "filling": 1.0, "share_on_the_near_atoms": 0.57, "largest_shares": {"As86": 0.22, "As102": 0.13, "As69": 0.04, "As100": 0.04}}, {"eV": 0.92, "spin": "down", "filling": 0.0, "share_on_the_near_atoms": 0.67, "largest_shares": {"As84": 0.42}}], "included_correction_for_periodic_images_eV": 0.11, "near_atoms_angstrom": {"As100": [1.45, 1.19, 1.18], "As102": [-1.37, -1.26, 1.21], "As86": [-1.42, 1.24, -1.25], "As84": [1.6, -1.38, -1.36], "In107": [0.08, 2.78, 2.76], "Al110": [-2.86, -0.08, 2.79], "In75": [-0.1, 2.87, -2.78], "In108": [-0.09, -2.85, 2.82], "In76": [-0.03, -2.86, -2.81], "Al112": [2.9, 0.05, 2.82], "Ga94": [-2.87, -2.85, 0.09], "Ga93": [-2.88, 2.87, -0.09], "Ga78": [-2.9, 0.12, -2.84], "Ga95": [2.89, 2.86, 0.07], "Ga80": [2.95, 0.05, -2.89], "Ga96": [2.96, -2.94, 0.05], "As104": [4.35, -1.48, 1.49]}}, "change of HSE06's formation energy in a cell of twice the area, eV": 0.05, "higher_forms_without_the_electronic_search": {"r²SCAN": [{"eV_higher": 1.3, "net_spin_moment_mu_B": 1, "new_bonds_angstrom": {"In75–Ga78": 2.8, "In75–Ga93": 2.77, "As84–As86": 2.48, "As86–As100": 2.5, "As86–As102": 2.72}, "broken_bonds_angstrom": {"As68–In75": 3.09, "In75–As83": 3.09, "Ga78–As86": 3.9, "As86–Ga93": 4.0}}]}}, {"charge": "−3", "formation_energy_eV": {"HSE06": 4.94, "HISS": 6.02, "r²SCAN": 4.24}, "in_HSE06": {"net_spin_moment_mu_B": 0, "atoms": [{"atom": "As102", "bonds_angstrom": {"Al110": 2.459, "Ga94": 2.467, "In108": 2.597}, "bond_angles_degrees": [100.3, 102.3, 104.4], "iao_charge": -0.27, "iao_charge_in_the_clean_stack": -0.23}, {"atom": "As100", "bonds_angstrom": {"Al112": 2.459, "Ga95": 2.467, "In107": 2.596}, "bond_angles_degrees": [100.3, 102.3, 104.4], "iao_charge": -0.27, "iao_charge_in_the_clean_stack": -0.23}, {"atom": "As86", "bonds_angstrom": {"Ga78": 2.454, "Ga93": 2.456, "In75": 2.601}, "bond_angles_degrees": [99.9, 101.6, 105.3], "iao_charge": -0.19, "iao_charge_in_the_clean_stack": -0.17}, {"atom": "As84", "bonds_angstrom": {"Ga80": 2.454, "Ga96": 2.456, "In76": 2.601}, "bond_angles_degrees": [99.9, 101.6, 105.2], "iao_charge": -0.19, "iao_charge_in_the_clean_stack": -0.17}], "distances_across_the_defect_angstrom": {"As102–As86": 3.48, "As100–As84": 3.49, "As102–As100": 3.73, "As102–As84": 3.74, "As100–As86": 3.74, "As86–As84": 3.81}, "largest_move_of_a_host_atom_angstrom": {"within 5 Å": 0.4, "beyond": 0.1}, "localised_orbitals": [{"eV": 0.16, "spin": "both", "filling": 1.0, "share_on_the_near_atoms": 0.48, "largest_shares": {"As102": 0.14, "As100": 0.13, "Ga94": 0.03, "Ga95": 0.03}}, {"eV": 0.42, "spin": "both", "filling": 1.0, "share_on_the_near_atoms": 0.61, "largest_shares": {"As100": 0.11, "As102": 0.11, "As86": 0.1, "As84": 0.1}}, {"eV": 0.47, "spin": "both", "filling": 1.0, "share_on_the_near_atoms": 0.56, "largest_shares": {"As84": 0.16, "As86": 0.16, "As81": 0.04, "As87": 0.04}}], "included_correction_for_periodic_images_eV": 0.25, "near_atoms_angstrom": {"As102": [-1.4, -1.24, 1.22], "As100": [1.4, 1.24, 1.22], "As84": [1.44, -1.25, -1.22], "As86": [-1.44, 1.25, -1.22], "In75": [-0.09, 2.84, -2.77], "In76": [0.09, -2.84, -2.77], "In108": [-0.08, -2.84, 2.78], "In107": [0.08, 2.84, 2.79], "Al112": [2.88, 0.07, 2.79], "Al110": [-2.88, -0.07, 2.79], "Ga95": [2.87, 2.85, 0.07], "Ga94": [-2.87, -2.85, 0.07], "Ga80": [2.89, -0.1, -2.83], "Ga78": [-2.89, 0.1, -2.83], "Ga96": [2.89, -2.88, -0.1], "Ga93": [-2.89, 2.88, -0.1], "As104": [4.3, -1.49, 1.45]}}, "change of HSE06's formation energy in a cell of twice the area, eV": -0.01}], "agreement_of_the_functionals": {"formation_energies_of_one_sign": "7 of 7"}, "run_times": ["r²SCAN relaxation in our DFT code (192 atoms): 98 s on 16 vCPUs (AMD EPYC).", "search of the defect's forms with the learned potential PET-MAD, 2 runs (191 atoms): 188 to 218 s each on 16 vCPUs (AMD EPYC).", "r²SCAN single point with a search for lower states in our DFT code (192 atoms): 137 s on 32 vCPUs (AMD EPYC).", "r²SCAN rough single points on the proposed forms in our DFT code, 8 runs (191 atoms): 231 to 422 s each on 16 vCPUs (AMD EPYC 9755, Intel Xeon 6975P-C, Intel Xeon Platinum 8488C).", "r²SCAN relaxation in our DFT code, 66 runs (191 to 192 atoms): 13 to 50 s each on one H100.", "relaxations with a learned potential, and not DFT, 12 runs (191 atoms): 3 to 9 s each on one shared H100.", "r²SCAN single point with a search for lower states in our DFT code, 7 runs (191 atoms): 17 to 49 s each on one H100.", "HSE06 relaxation in our DFT code (192 atoms): 211 s on 32 vCPUs (AMD EPYC).", "HSE06 single point with a search for lower states in our DFT code (192 atoms): 59 s on one H200.", "HSE06 relaxation in our DFT code, 20 runs (191 to 384 atoms): 22 to 164 s each on one H100.", "HSE06 single point with a search for lower states in our DFT code, 16 runs (191 atoms): 62 to 137 s each on one H100.", "HISS single point with a search for lower states in our DFT code, 8 runs (191 to 192 atoms): 76 to 131 s each on one H100.", "TASK single point with a search for lower states in our DFT code, 7 runs (191 atoms): 17 to 38 s each on one H100.", "TASK single point with a search for lower states in our DFT code (192 atoms): 144 s on 32 vCPUs (AMD EPYC)."]}